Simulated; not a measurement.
{"formula": "Ca2TiSnSi2O10", "space_group": "P-1", "property": "point defect", "of": {"defect": "Si vacancy"}, "method": {"name": "r²SCAN supercell at one k-point, searched from several starting structures in PBEsol, corrected for its size, and set against HSE06's band edges", "program": "VASP 6.6.1, with our DFT code for the band edges and the permittivity, our DFT code for the search for higher spins, and pydefect 0.10.1 for the correction"}, "notes": ["Charges from +4 to −4 were calculated, in a supercell of 80 atoms whose images lie 10.1 Å apart. There, at one mean-value k-point, away from Γ, VASP relaxed 78 defect structures with PBEsol, and then, with r²SCAN, the best at each charge that the defect held. A relaxation stops, often at its first step in the second functional, once it is predicted to gain under 4 meV more in the first or 8 meV in the second, and that gain is counted. One that runs out of steps may have up to 50 meV left. The size correction (after Kumagai and Oba) uses a static permittivity of 11 to 21 by axis.", "The remaining notes are on the crystal's structure and ground state.", "In a wide-gap oxide of Ti, V, Nb, Ta, Mo or W, the gap in r²SCAN is typically 0 to 15% below the measured edge of absorption, by our tests."], "caution": "Some of these results are doubtful; see the notes after them.", "values": {"host_band_gap_eV": 5.05, "stable_charges": [4, 3, 2, 1, 0, -1, -3, -4], "further_charges_may_be_stable": true, "transition_levels": [{"charges": "+4/+3", "above_valence_band_eV": 0.39, "below_conduction_band_eV": 4.66}, {"charges": "+3/+2", "above_valence_band_eV": 1.25, "below_conduction_band_eV": 3.8}, {"charges": "+2/+1", "above_valence_band_eV": 1.77, "below_conduction_band_eV": 3.28}, {"charges": "+1/0", "above_valence_band_eV": 2.07, "below_conduction_band_eV": 2.97}, {"charges": "0/-1", "above_valence_band_eV": 2.08, "below_conduction_band_eV": 2.97}, {"charges": "-1/-3", "above_valence_band_eV": 2.61, "below_conduction_band_eV": 2.44}, {"charges": "-3/-4", "above_valence_band_eV": 2.85, "below_conduction_band_eV": 2.2}], "formation_energy_with_fermi_level_at_valence_band_top_eV": {"+4": 0.32, "+3": 0.71, "+2": 1.97, "+1": 3.73, "0": 5.81, "-1": 7.89, "-2": 10.58, "-3": 13.1, "-4": 15.95}, "formation_energy_with_fermi_level_in_mid_gap_eV": 5.37, "growth_for_these_energies": {"favours_the_defect": "most", "chemical_potentials_from_elements_at_0_K_eV": {"Si": -7.15}, "in_equilibrium_with": ["O₂ gas at 1000 K and 1 bar", "solid CaTiSiO₅ from the Materials Project", "solid CaTiO₃ from the Materials Project"]}, "opposite_growth": {"chemical_potentials_from_elements_at_0_K_eV": {"Si": -3.43}, "in_equilibrium_with": ["elemental Sn", "solid CaSnSiO₅ from the Materials Project", "solid SiO₂ from the Materials Project", "solid CaSiO₃ from the Materials Project"], "adds_to_formation_energy_eV": 3.72}, "unpaired_electrons": {"+4": 2, "+3": 1, "+2": 0, "+1": 1, "0": 0, "-1": 1, "-3": 1, "-4": 0}, "capture_of_a_carrier": {"charge_before": -3, "captures": "hole", "zero_phonon_line_eV": 2.53, "relaxation_energy_eV": null, "mean_phonon_energy_meV": null, "huang_rhys_factor": null, "classical_barrier_to_nonradiative_capture_eV": null, "emission_peak_if_radiative_eV": null, "emission_width_at_300_K_eV": null}}, "structure": {"cell": {"a": 5.462, "b": 5.534, "c": 7.132, "alpha": 104.47, "beta": 103.35, "gamma": 106.02}, "sites": [["Ca", "2i", 0.3334, 0.6666, 0.2245], ["Ti", "1a", 0, 0, 0], ["Sn", "1b", 0, 0, 0.5], ["Si", "2i", 0.3211, 0.6837, 0.7513], ["O", "2i", 0.0799, 0.9243, 0.2405], ["O", "2i", 0.1001, 0.6843, 0.8735], ["O", "2i", 0.2682, 0.3871, 0.5994], ["O", "2i", 0.3222, 0.8879, 0.6206], ["O", "2i", 0.386, 0.2418, 0.0783]], "relaxed_in": "r²SCAN", "starting_structure": "a calculated one from the Materials Project"}, "ground_state": {"method": "r²SCAN", "program": "our DFT code", "energy_above_hull_meV_per_atom": 1, "magnetic_order": "none"}, "notes_on_the_results": {"notes": ["Aligned by the mean electrostatic potential, HSE06's valence-band top lies 0.78 eV below r²SCAN's, and its conduction-band bottom 0.61 eV above r²SCAN's, whose gap is 3.66 eV with the supercell's settings. These values leave out spin–orbit coupling, which hardly changes the ground state's gap. Unless it is said below, a deep level stays put while those edges move, so its depth changes by that edge's shift.", "The level (−1/−3) takes more than one electron at once, but there the charge −2 lies 0.08 eV higher, so near that a negative U isn't shown.", "At a charge of −4, one Ca atom nearby moves 1.0 Å towards the site, and then has 5 O at 2.18 to 2.44 Å, while one other Ca atom moves 0.6 Å towards the site. At a charge of −3, with one unpaired electron and 66% of the atoms' spin on one O, its 4 nearest O (at first 1.64 Å away) move by 0.1 to 0.3 Å outwards. At a charge of −1, with one unpaired electron and 94% of the atoms' spin on two O, one O atom nearby moves 1.5 Å, and then has 1 O at 1.34 Å. At a charge of 0, one O atom nearby moves 1.9 Å, into the empty site, and then has 2 O at 1.46 Å. At a charge of +1, with one unpaired electron and 60% of the atoms' spin on two O, one O atom nearby moves 1.8 Å, into the empty site, and then has 2 O at 1.39 Å.", "At a charge of −2 it or the atoms near it can rearrange, but the best such structure that was found misses being stable by 0.08 eV where it comes nearest: one Ca atom nearby moves 1.1 Å towards the site, and then has 6 O at 2.21 to 2.69 Å, while one other Ca atom moves 0.7 Å towards the site, and two O have formed a bond of 1.45 Å.", "These energies put the crystal 1 meV per atom above its competing phases of other formulas, which is within the functional's error, so it is taken as level with them, which narrows the chemical potentials' range or fixes them.", "Where a closed shell's last filled and first empty orbitals lay close in energy and were at least partly localised, our DFT code relaxed it in r²SCAN both without spin and as a triplet. For the charge of +4, where they lay 0.10 eV apart, the triplet was then relaxed in VASP too, and there it lies 0.46 eV lower than the closed shell, and so takes its place. No state with opposed spins and no net moment was sought.", "At a charge of −3 the defect can capture a hole from the valence-band top, which frees 2.53 eV. The energy that the atoms then give to phonons is uncertain, since before they move the captured carrier may lie partly in a band, so it isn't given, and nor is what follows from it. Any error in HSE06's gap passes into these energies. This capture is at the level (−2/−3), 2.53 eV above the valence-band top and 2.52 eV below the conduction-band bottom. That isn't among the levels above, since the state at a charge of −2 misses being stable by 0.08 eV where it comes nearest. In that state, one Ca atom nearby moves 1.1 Å towards the site, and then has 6 O at 2.21 to 2.69 Å, while one other Ca atom moves 0.7 Å towards the site, and two O have formed a bond of 1.45 Å. The hole is taken from its band's edge, though by this method it first traps itself in this crystal, by 1.06 eV, which would lower the zero-phonon line by as much.", "At a charge of 0 at least one starting structure didn't settle, or rearranged the whole cell, and is left out. At a charge of −2 or above, the vacancy's holes can bond the anions around it in many ways. So further starting structures brought those anions together, or moved one towards the empty site. The most promising new structures, if any, were also relaxed in r²SCAN, and count where it finds them clearly lower. A still lower one isn't ruled out.", "O₂ is taken as no richer than at 1000 K and 1 bar, and all else is at 0 K. With the Fermi level less than 1.06 eV below the conduction-band bottom its energy is below zero, so it would form until it had pushed the Fermi level back.", "The size correction reaches 2.7 eV, so the energy at a charge of −3 and −4 is less sure. The level (+4/+3) lies inside r²SCAN's own valence band, and would leave the gap if it moved with that edge to HSE06's. By this method, the last hole at a charge of +4 is bound hardly more deeply, if at all, than one that traps itself in the perfect crystal, which gains 1.06 eV with its self-interaction avoided. So it may belong or pass to the host, and that charge may not be stable. The charge 0 is stable by only 0.01 eV, which is within this method's error, so it may not be stable at all. Its structure at a charge of +4, +3 and +2 isn't described here, and may differ by bonds that are broken or made. Only the nearest neighbours are listed, so longer bonds may be left out. In such a compound of Ti, HSE06's gap may be too wide as well as too narrow, and the levels' depths err with it. The edges' error also passes into the formation energies of charged states, and of those with a shallow or localised carrier."], "on_the_method": {"known_error": "This sort of defect wasn't checked systematically, but donors' levels deeper than 0.1 eV were 0.4 eV from measured ones on average, and anion vacancies' 0.6 eV; formation energies were 0.5 eV off for Schottky and Frenkel pairs, nearly all in halides, and a like calculation of neutral oxygen vacancies was 0.8 eV off."}}, "run_times": {"this_property": ["Our DFT code, r²SCAN single point (16 atoms, 60 k-points): 14 s on 4 vCPUs (Intel Xeon).", "Our DFT code, HSE06 single point with band energies (16 atoms, 36 k-points, bands at 6 k-points): 74 s on 16 vCPUs (AMD EPYC).", "Our DFT code, r²SCAN single point with band energies (16 atoms, 120 k-points, bands at 4 k-points): 10 s on 16 vCPUs (AMD EPYC).", "Our DFT code, r²SCAN DFPT Γ-point phonons, permittivity and Born charges with their ground state (16 atoms, 60 k-points, further k-points of its own for the field's response): 32 s on 16 vCPUs (AMD EPYC).", "pydefect, finite-size charge corrections, 76 runs: 2 to 5 s each on 4 vCPUs, summing to 3.0 min.", "Our DFT code, r²SCAN relaxation of a supercell's atoms, to compare its spins, 2 runs (79 atoms, 1 k-point): 68 s (4 steps) and 6.0 min (spin-polarised, 11 steps) on 4 vCPUs (Intel Xeon).", "Its runs, timed or not, include those on the perfect crystal, and any on an element, but not those behind its hull of competing phases."]}}